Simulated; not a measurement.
{"material": "amorphous Mg₀.₆Ta₀.₄O₁.₆ on GaN", "family": "amorphous insulators on GaN and silicon carbide", "design": {"channel": "GaN", "host": "Mg", "guest": "Ta", "share": 0.4, "nitrogen": 0}, "what": "one periodic stack of amorphous Mg₀.₆Ta₀.₄O₁.₆ and GaN(0001), with two interfaces", "formula": "Ga120Mg27Ta18H18N120O81", "method": "Quenched from the melt with the learned potential PET-MAD, and partly relaxed in r²SCAN with the channel's inner planes held. The barriers use this stack's line-up, HSE06 edges for the channel, and dielectric-dependent PBE0 edges for the vibrating glass. The channel is two mirrored halves, whose backs are capped with hydrogen and face each other across a gap.", "check_against_measurements": {"summary": "Barriers for holes were compared with 18 photoemission values from three groups, mostly of simple oxides on GaN. A change of insulator within one group's values was 0.63 eV off, against 1.03 eV for predicting no change, but among the metal oxides alone it was hardly better than predicting no change. Barriers for electrons failed the same check (1.6 eV off, no better than no change), and oxynitrides, the interface's own dipole and the other properties are unchecked.", "properties": {"barrier for holes": {"bar": "missed, with an error in a change of 0.63 eV, where 0.5 was allowed and predicting no change gives 1.03", "least_change_taken_as_resolved": "0.65 eV"}}, "failed": {"barrier for electrons": "an error in a change of 1.63 eV, against a bar of 0.50 and 1.60 for predicting no change"}}, "known_limit": "Against 12 measured cases on GaN and SiC, ten of this method's conduction edges were within about 0.8 eV, as often high as low. MgO's was about 3 eV too low, and that of an oxide of Al and Ti 1.5 eV too high. So a change in the barrier for electrons between insulators was no better than predicting none.", "caveats": ["By our own rule, a cell is partly crystallised if its cations' strongest Bragg peak is over half a perfect crystal's. Glassy ones have 0.15 to 0.4 of it, and some lie between.", "The hybrid's gaps of these glasses can miss those of real films by about 2 eV either way. Silica's is 9.9 eV against a measured 8.9 (Afanas'ev and Stesmans, 2000), and MgO's barriers on GaN are 2.3 eV for holes and 0.1 for electrons, against a measured 1.2 and 2.8 (Supardan and colleagues, 2019)."], "why_null": "On GaN, this method put the conduction edge about 3 eV too low for MgO, and 1.5 eV too high for an oxide of Al and Ti, so it gives no barrier for electrons for insulators like those.", "against_photoemission": "This very pair wasn't compared. In the check's MgO on GaN, the insulator's conduction edge over the channel's valence edge is 2.91 eV below one group's measured value, and the barrier for holes is 1.12 eV above one group's measured value. This design may miss by another amount.", "quench_ps": 13.8, "partly_crystallised": false, "strongest_bragg_peak_of_the_cations": 0.271, "barriers_ev": {"electrons": null, "holes": 1.78}, "r2scan_gap_at_one_k_point_ev": 2.407, "largest_force_left_ev_angstrom": 0.056, "structure_from_learned_potential": {"lattice_angstrom": [[9.567, 5.524, 0.0], [-9.567, 5.524, 0.0], [0.0, 0.0, 46.351]], "sites_fractional": [["Ga", 0.007, 0.4998, 0.604], ["Ga", 0.1666, 0.8269, 0.6052], ["Ga", 0.0026, 0.9983, 0.6054], ["Ga", 0.1708, 0.3308, 0.6042], ["Ga", 0.3439, 0.6696, 0.6069], ["Ga", 0.3341, 0.1638, 0.6043], ["Ga", 0.508, 0.4987, 0.6051], ["Ga", 0.6695, 0.8337, 0.6067], ["Ga", 0.5029, 0.0041, 0.6069], ["Ga", 0.6734, 0.3357, 0.605], ["Ga", 0.8334, 0.6666, 0.6026], ["Ga", 0.8391, 0.1684, 0.6043], ["N", 0.175, 0.6658, 0.5914], ["N", 0.3339, 0.9965, 0.5919], ["N", 0.1683, 0.1639, 0.5907], ["N", 0.3391, 0.4999, 0.5927], ["N", 0.505, 0.8384, 0.5922], ["N", 0.5029, 0.3296, 0.5915], ["N", 0.6673, 0.6688, 0.5903], ["N", 0.8361, 0.9992, 0.5918], ["N", 0.6702, 0.1675, 0.5919], ["N", 0.8399, 0.5007, 0.5908], ["N", 0.0036, 0.8331, 0.5911], ["N", 0.0051, 0.3328, 0.5904], ["Ga", 0.1683, 0.6668, 0.5494], ["Ga", 0.3337, 0.9993, 0.5496], ["Ga", 0.1665, 0.166, 0.549], ["Ga", 0.3342, 0.5006, 0.5499], ["Ga", 0.5007, 0.8342, 0.55], ["Ga", 0.5003, 0.3329, 0.5493], ["Ga", 0.6662, 0.6675, 0.5489], ["Ga", 0.8333, 0.9993, 0.5496], ["Ga", 0.6666, 0.1663, 0.5496], ["Ga", 0.8342, 0.4997, 0.5489], ["Ga", 0.001, 0.8339, 0.5491], ["Ga", 0.0006, 0.3331, 0.5488], ["N", 0.0, 0.5, 0.5355], ["N", 0.1667, 0.8333, 0.5355], ["N", 0.0, 0.0, 0.5355], ["N", 0.1667, 0.3333, 0.5355], ["N", 0.3333, 0.6667, 0.5355], ["N", 0.3333, 0.1667, 0.5355], ["N", 0.5, 0.5, 0.5355], ["N", 0.6667, 0.8333, 0.5355], ["N", 0.5, 0.0, 0.5355], ["N", 0.6667, 0.3333, 0.5355], ["N", 0.8333, 0.6667, 0.5355], ["N", 0.8333, 0.1667, 0.5355], ["Ga", 0.0, 0.5, 0.4933], ["Ga", 0.1667, 0.8333, 0.4933], ["Ga", 0.0, 0.0, 0.4933], ["Ga", 0.1667, 0.3333, 0.4933], ["Ga", 0.3333, 0.6667, 0.4933], ["Ga", 0.3333, 0.1667, 0.4933], ["Ga", 0.5, 0.5, 0.4933], ["Ga", 0.6667, 0.8333, 0.4933], ["Ga", 0.5, 0.0, 0.4933], ["Ga", 0.6667, 0.3333, 0.4933], ["Ga", 0.8333, 0.6667, 0.4933], ["Ga", 0.8333, 0.1667, 0.4933], ["N", 0.1667, 0.6667, 0.4795], ["N", 0.3333, 1.0, 0.4795], ["N", 0.1667, 0.1667, 0.4795], ["N", 0.3333, 0.5, 0.4795], ["N", 0.5, 0.8333, 0.4795], ["N", 0.5, 0.3333, 0.4795], ["N", 0.6667, 0.6667, 0.4795], ["N", 0.8333, 1.0, 0.4795], ["N", 0.6667, 0.1667, 0.4795], ["N", 0.8333, 0.5, 0.4795], ["N", 0.0, 0.8333, 0.4795], ["N", 1.0, 0.3333, 0.4795], ["Ga", 0.1667, 0.6667, 0.4372], ["Ga", 0.3333, 1.0, 0.4372], ["Ga", 0.1667, 0.1667, 0.4372], ["Ga", 0.3333, 0.5, 0.4372], ["Ga", 0.5, 0.8333, 0.4372], ["Ga", 0.5, 0.3333, 0.4372], ["Ga", 0.6667, 0.6667, 0.4372], ["Ga", 0.8333, 1.0, 0.4372], ["Ga", 0.6667, 0.1667, 0.4372], ["Ga", 0.8333, 0.5, 0.4372], ["Ga", 0.0, 0.8333, 0.4372], ["Ga", 1.0, 0.3333, 0.4372], ["N", 0.0, 0.5, 0.4234], ["N", 0.1667, 0.8333, 0.4234], ["N", 0.0, 0.0, 0.4234], ["N", 0.1667, 0.3333, 0.4234], ["N", 0.3333, 0.6667, 0.4234], ["N", 0.3333, 0.1667, 0.4234], ["N", 0.5, 0.5, 0.4234], ["N", 0.6667, 0.8333, 0.4234], ["N", 0.5, 0.0, 0.4234], ["N", 0.6667, 0.3333, 0.4234], ["N", 0.8333, 0.6667, 0.4234], ["N", 0.8333, 0.1667, 0.4234], ["Ga", 0.0, 0.5, 0.3812], ["Ga", 0.1667, 0.8333, 0.3812], ["Ga", 0.0, 0.0, 0.3812], ["Ga", 0.1667, 0.3333, 0.3812], ["Ga", 0.3333, 0.6667, 0.3812], ["Ga", 0.3333, 0.1667, 0.3812], ["Ga", 0.5, 0.5, 0.3812], ["Ga", 0.6667, 0.8333, 0.3812], ["Ga", 0.5, 0.0, 0.3812], ["Ga", 0.6667, 0.3333, 0.3812], ["Ga", 0.8333, 0.6667, 0.3812], ["Ga", 0.8333, 0.1667, 0.3812], ["N", 0.1667, 0.6667, 0.3674], ["N", 0.3333, 1.0, 0.3674], ["N", 0.1667, 0.1667, 0.3674], ["N", 0.3333, 0.5, 0.3674], ["N", 0.5, 0.8333, 0.3674], ["N", 0.5, 0.3333, 0.3674], ["N", 0.6667, 0.6667, 0.3674], ["N", 0.8333, 1.0, 0.3674], ["N", 0.6667, 0.1667, 0.3674], ["N", 0.8333, 0.5, 0.3674], ["N", 0.0, 0.8333, 0.3674], ["N", 1.0, 0.3333, 0.3674], ["H", 0.3333, 1.0, 0.3454], ["H", 0.1667, 0.1667, 0.3454], ["H", 0.3333, 0.5, 0.3454], ["H", 0.5, 0.8333, 0.3454], ["H", 0.6667, 0.6667, 0.3454], ["H", 0.6667, 0.1667, 0.3454], ["H", 0.8333, 0.5, 0.3454], ["H", 0.0, 0.8333, 0.3454], ["H", 1.0, 0.3333, 0.3454], ["Ga", 0.9996, 0.5016, 0.9999], ["Ga", 0.1637, 0.8335, 0.0], ["Ga", 0.9966, 0.9987, 0.0012], ["Ga", 0.1645, 0.3373, 0.0008], ["Ga", 0.3333, 0.6705, 1.0], ["Ga", 0.3341, 0.1692, 0.0006], ["Ga", 0.4993, 0.5022, 0.0009], ["Ga", 0.6638, 0.8352, 0.0018], ["Ga", 0.499, 0.0022, 0.9997], ["Ga", 0.664, 0.3353, 0.0003], ["Ga", 0.8307, 0.6693, 0.0013], ["Ga", 0.8361, 0.1718, 0.9995], ["N", 0.164, 0.6684, 0.0139], ["N", 0.3295, 0.0008, 0.0136], ["N", 0.1651, 0.1684, 0.0134], ["N", 0.333, 0.502, 0.014], ["N", 0.4988, 0.8367, 0.0147], ["N", 0.4989, 0.3355, 0.0144], ["N", 0.6646, 0.6672, 0.0149], ["N", 0.8323, 0.0032, 0.0138], ["N", 0.6673, 0.17, 0.0135], ["N", 0.8319, 0.5017, 0.0135], ["N", 0.9986, 0.8336, 0.0146], ["N", 0.9998, 0.3368, 0.0147], ["Ga", 0.1663, 0.6667, 0.0558], ["Ga", 0.3329, 0.9999, 0.0558], ["Ga", 0.1668, 0.1672, 0.0558], ["Ga", 0.3334, 0.5005, 0.056], ["Ga", 0.4996, 0.8338, 0.0562], ["Ga", 0.5002, 0.3338, 0.0563], ["Ga", 0.6664, 0.6665, 0.0565], ["Ga", 0.8333, 0.0008, 0.056], ["Ga", 0.6669, 0.1669, 0.0556], ["Ga", 0.8334, 0.5, 0.0558], ["Ga", 0.0003, 0.8332, 0.0564], ["Ga", 0.9999, 0.3338, 0.0563], ["N", 0.0, 0.5, 0.0698], ["N", 0.1667, 0.8333, 0.0698], ["N", 0.0, 0.0, 0.0698], ["N", 0.1667, 0.3333, 0.0698], ["N", 0.3333, 0.6667, 0.0698], ["N", 0.3333, 0.1667, 0.0698], ["N", 0.5, 0.5, 0.0698], ["N", 0.6667, 0.8333, 0.0698], ["N", 0.5, 0.0, 0.0698], ["N", 0.6667, 0.3333, 0.0698], ["N", 0.8333, 0.6667, 0.0698], ["N", 0.8333, 0.1667, 0.0698], ["Ga", 0.0, 0.5, 0.1121], ["Ga", 0.1667, 0.8333, 0.1121], ["Ga", 0.0, 0.0, 0.1121], ["Ga", 0.1667, 0.3333, 0.1121], ["Ga", 0.3333, 0.6667, 0.1121], ["Ga", 0.3333, 0.1667, 0.1121], ["Ga", 0.5, 0.5, 0.1121], ["Ga", 0.6667, 0.8333, 0.1121], ["Ga", 0.5, 0.0, 0.1121], ["Ga", 0.6667, 0.3333, 0.1121], ["Ga", 0.8333, 0.6667, 0.1121], ["Ga", 0.8333, 0.1667, 0.1121], ["N", 0.1667, 0.6667, 0.1259], ["N", 0.3333, 1.0, 0.1259], ["N", 0.1667, 0.1667, 0.1259], ["N", 0.3333, 0.5, 0.1259], ["N", 0.5, 0.8333, 0.1259], ["N", 0.5, 0.3333, 0.1259], ["N", 0.6667, 0.6667, 0.1259], ["N", 0.8333, 1.0, 0.1259], ["N", 0.6667, 0.1667, 0.1259], ["N", 0.8333, 0.5, 0.1259], ["N", 0.0, 0.8333, 0.1259], ["N", 1.0, 0.3333, 0.1259], ["Ga", 0.1667, 0.6667, 0.1681], ["Ga", 0.3333, 1.0, 0.1681], ["Ga", 0.1667, 0.1667, 0.1681], ["Ga", 0.3333, 0.5, 0.1681], ["Ga", 0.5, 0.8333, 0.1681], ["Ga", 0.5, 0.3333, 0.1681], ["Ga", 0.6667, 0.6667, 0.1681], ["Ga", 0.8333, 1.0, 0.1681], ["Ga", 0.6667, 0.1667, 0.1681], ["Ga", 0.8333, 0.5, 0.1681], ["Ga", 0.0, 0.8333, 0.1681], ["Ga", 1.0, 0.3333, 0.1681], ["N", 0.0, 0.5, 0.1819], ["N", 0.1667, 0.8333, 0.1819], ["N", 0.0, 0.0, 0.1819], ["N", 0.1667, 0.3333, 0.1819], ["N", 0.3333, 0.6667, 0.1819], ["N", 0.3333, 0.1667, 0.1819], ["N", 0.5, 0.5, 0.1819], ["N", 0.6667, 0.8333, 0.1819], ["N", 0.5, 0.0, 0.1819], ["N", 0.6667, 0.3333, 0.1819], ["N", 0.8333, 0.6667, 0.1819], ["N", 0.8333, 0.1667, 0.1819], ["Ga", 0.0, 0.5, 0.2241], ["Ga", 0.1667, 0.8333, 0.2241], ["Ga", 0.0, 0.0, 0.2241], ["Ga", 0.1667, 0.3333, 0.2241], ["Ga", 0.3333, 0.6667, 0.2241], ["Ga", 0.3333, 0.1667, 0.2241], ["Ga", 0.5, 0.5, 0.2241], ["Ga", 0.6667, 0.8333, 0.2241], ["Ga", 0.5, 0.0, 0.2241], ["Ga", 0.6667, 0.3333, 0.2241], ["Ga", 0.8333, 0.6667, 0.2241], ["Ga", 0.8333, 0.1667, 0.2241], ["N", 0.1667, 0.6667, 0.2379], ["N", 0.3333, 1.0, 0.2379], ["N", 0.1667, 0.1667, 0.2379], ["N", 0.3333, 0.5, 0.2379], ["N", 0.5, 0.8333, 0.2379], ["N", 0.5, 0.3333, 0.2379], ["N", 0.6667, 0.6667, 0.2379], ["N", 0.8333, 1.0, 0.2379], ["N", 0.6667, 0.1667, 0.2379], ["N", 0.8333, 0.5, 0.2379], ["N", 0.0, 0.8333, 0.2379], ["N", 1.0, 0.3333, 0.2379], ["H", 0.3333, 1.0, 0.2599], ["H", 0.1667, 0.1667, 0.2599], ["H", 0.3333, 0.5, 0.2599], ["H", 0.5, 0.8333, 0.2599], ["H", 0.6667, 0.6667, 0.2599], ["H", 0.6667, 0.1667, 0.2599], ["H", 0.8333, 0.5, 0.2599], ["H", 0.0, 0.8333, 0.2599], ["H", 1.0, 0.3333, 0.2599], ["O", 0.3108, 0.7146, 0.7494], ["Ta", 0.5466, 0.4235, 0.7271], ["O", 0.4612, 0.7406, 0.8598], ["O", 0.3726, 0.8302, 0.9013], ["Mg", 0.199, 0.6574, 0.6651], ["Mg", 0.8909, 0.592, 0.73], ["Ta", 0.054, 0.1852, 0.7784], ["O", 0.9425, 0.6708, 0.9115], ["Mg", 0.9868, 0.8027, 0.6637], ["O", 0.617, 0.8121, 0.7541], ["O", 0.1572, 0.299, 0.6439], ["Mg", 0.8392, 0.0069, 0.6637], ["O", 0.1424, 0.9832, 0.6895], ["Ta", 0.7957, 0.6233, 0.8792], ["O", 0.1551, 0.8041, 0.6452], ["O", 0.3447, 0.2018, 0.9607], ["Ta", 0.6998, 0.5059, 0.6683], ["Mg", 0.6853, 0.2678, 0.8828], ["Mg", 0.518, 0.8775, 0.6668], ["Ta", 0.6429, 0.6843, 0.9348], ["O", 0.8914, 0.077, 0.8006], ["O", 0.8343, 0.6783, 0.961], ["O", 0.6492, 0.3404, 0.9599], ["O", 0.0082, 0.0688, 0.8645], ["O", 0.7065, 0.5358, 0.7462], ["O", 0.5267, 0.7669, 0.701], ["O", 0.3743, 0.0061, 0.7482], ["O", 0.4919, 0.0085, 0.961], ["Ta", 0.6992, 0.9208, 0.72], ["Mg", 0.4513, 0.6612, 0.7374], ["O", 0.0638, 0.2974, 0.747], ["O", 0.9192, 0.5774, 0.8101], ["O", 0.6961, 0.3551, 0.6449], ["O", 0.9486, 0.7557, 0.8547], ["O", 0.483, 0.2777, 0.7586], ["O", 0.3264, 0.6721, 0.9615], ["O", 0.6153, 0.3439, 0.698], ["Mg", 0.826, 0.503, 0.9397], ["O", 0.7587, 0.4541, 0.8663], ["O", 0.8136, 0.8151, 0.9135], ["O", 0.2129, 0.2956, 0.8004], ["O", 0.0071, 0.3706, 0.8032], ["Ta", 0.0052, 0.8347, 0.9372], ["O", 0.4082, 0.1529, 0.8094], ["Mg", 0.3067, 0.9764, 0.6634], ["O", 0.6666, 0.0217, 0.9124], ["Ta", 0.5416, 0.6616, 0.8311], ["Mg", 0.2193, 0.3686, 0.7194], ["Mg", 0.3816, 0.0804, 0.8491], ["O", 0.6856, 0.0304, 0.6891], ["O", 0.8485, 0.1947, 0.9602], ["O", 0.837, 0.33, 0.9134], ["O", 0.0254, 0.1819, 0.6889], ["O", 0.6842, 0.816, 0.813], ["Ta", 0.0967, 0.7213, 0.8316], ["O", 0.0814, 0.0563, 0.7594], ["O", 0.15, 0.6051, 0.8484], ["O", 0.3747, 0.625, 0.8089], ["Ta", 0.9966, 0.3507, 0.9337], ["Ta", 0.4877, 0.3303, 0.9342], ["O", 0.8232, 0.6616, 0.6417], ["O", 0.2171, 0.8948, 0.85], ["O", 0.3023, 0.8336, 0.6935], ["O", 0.3729, 0.6878, 0.6469], ["Mg", 0.2794, 0.6341, 0.8828], ["O", 0.7682, 0.081, 0.7458], ["O", 0.0438, 0.492, 0.6431], ["Mg", 0.3667, 0.7766, 0.791], ["Ta", 0.502, 0.13, 0.7796], ["Mg", 0.1975, 0.4598, 0.822], ["Mg", 0.3457, 0.8387, 0.9426], ["O", 0.5439, 0.5047, 0.6439], ["O", 0.523, 0.9746, 0.7905], ["O", 0.1565, 0.4891, 0.9137], ["O", 0.9802, 0.4828, 0.96], ["O", 0.4029, 0.469, 0.74], ["O", 0.2166, 0.3942, 0.8604], ["Ta", 0.176, 0.2382, 0.8807], ["Mg", 0.6613, 0.1506, 0.9417], ["O", 0.6593, 0.5173, 0.9168], ["O", 0.8495, 0.9032, 0.7072], ["O", 0.009, 0.9858, 0.9616], ["O", 0.9962, 0.9883, 0.6458], ["O", 0.154, 0.3395, 0.9607], ["Ta", 0.5499, 0.928, 0.8806], ["Mg", 0.3183, 0.5164, 0.9399], ["O", 0.6584, 0.809, 0.9629], ["O", 0.5192, 0.4943, 0.8178], ["O", 0.5512, 0.0839, 0.8625], ["O", 0.8705, 0.3203, 0.6919], ["Mg", 0.029, 0.9397, 0.7256], ["O", 0.8533, 0.1829, 0.6442], ["Ta", 0.8799, 0.4173, 0.7904], ["O", 0.3048, 0.2767, 0.6972], ["Mg", 0.8479, 0.9674, 0.8361], ["O", 0.0258, 0.1972, 0.913], ["O", 0.7234, 0.9518, 0.8657], ["O", 0.5969, 0.5629, 0.6953], ["Mg", 0.4055, 0.3369, 0.7944], ["O", 0.488, 0.6509, 0.9151], ["O", 0.6943, 0.2618, 0.7901], ["Mg", 0.098, 0.95, 0.8701], ["Ta", 0.2574, 0.8316, 0.7323], ["O", 0.6577, 0.6531, 0.8638], ["O", 0.1509, 0.8276, 0.9587], ["O", 0.913, 0.4476, 0.7511], ["Mg", 0.8885, 0.2712, 0.7308], ["O", 0.5027, 0.5039, 0.9597], ["O", 0.1675, 0.4803, 0.692], ["O", 0.665, 0.8405, 0.6465], ["O", 0.2775, 0.1616, 0.8657], ["Mg", 0.6907, 0.1965, 0.6683], ["Mg", 0.6984, 0.9605, 0.7835], ["Mg", 0.5235, 0.6471, 0.6663], ["O", 0.1116, 0.9811, 0.9119], ["Mg", 0.1544, 0.1671, 0.9432], ["O", 0.0676, 0.7788, 0.7351], ["Mg", 0.8475, 0.0128, 0.8999], ["Ta", 0.1772, 0.158, 0.6705], ["O", 0.3177, 0.3179, 0.9144], ["Ta", 0.0197, 0.3431, 0.6688], ["O", 0.5337, 0.2276, 0.9107], ["O", 0.1928, 0.7738, 0.7976], ["O", 0.3038, 0.1401, 0.6441], ["O", 0.4982, 0.0251, 0.6473], ["O", 0.8728, 0.6141, 0.6895]]}, "structure_after_r2scan": {"lattice_angstrom": [[9.567, 5.524, 0.0], [-9.567, 5.524, 0.0], [0.0, 0.0, 46.351]], "sites_fractional": [["Ga", 0.0052, 0.5009, 0.6037], ["Ga", 0.1645, 0.828, 0.6053], ["Ga", 0.0003, 0.9992, 0.6054], ["Ga", 0.1689, 0.3318, 0.6041], ["Ga", 0.3417, 0.6708, 0.607], ["Ga", 0.3318, 0.1648, 0.6044], ["Ga", 0.5065, 0.5002, 0.6051], ["Ga", 0.6677, 0.835, 0.6066], ["Ga", 0.5006, 0.005, 0.6067], ["Ga", 0.6712, 0.337, 0.6052], ["Ga", 0.8316, 0.6673, 0.6026], ["Ga", 0.8371, 0.1698, 0.604], ["N", 0.1733, 0.667, 0.5914], ["N", 0.332, 0.9978, 0.5919], ["N", 0.1665, 0.1649, 0.5906], ["N", 0.3377, 0.5012, 0.5927], ["N", 0.5033, 0.8394, 0.5921], ["N", 0.5011, 0.3308, 0.5917], ["N", 0.6661, 0.67, 0.5903], ["N", 0.8345, 0.0006, 0.5917], ["N", 0.6682, 0.1688, 0.5919], ["N", 0.838, 0.5014, 0.5909], ["N", 0.0017, 0.8339, 0.5911], ["N", 0.0038, 0.3342, 0.5903], ["Ga", 0.1683, 0.6671, 0.5495], ["Ga", 0.3334, 0.9994, 0.5497], ["Ga", 0.1663, 0.1661, 0.549], ["Ga", 0.3341, 0.5008, 0.5499], ["Ga", 0.5006, 0.8344, 0.5501], ["Ga", 0.5001, 0.3331, 0.5494], ["Ga", 0.6662, 0.6677, 0.549], ["Ga", 0.8331, 0.9994, 0.5496], ["Ga", 0.6663, 0.1665, 0.5496], ["Ga", 0.834, 0.4999, 0.549], ["Ga", 0.0008, 0.834, 0.5492], ["Ga", 0.0005, 0.3333, 0.5488], ["N", 0.0, 0.5, 0.5355], ["N", 0.1667, 0.8333, 0.5355], ["N", 0.0, 0.0, 0.5355], ["N", 0.1667, 0.3333, 0.5355], ["N", 0.3333, 0.6667, 0.5355], ["N", 0.3333, 0.1667, 0.5355], ["N", 0.5, 0.5, 0.5355], ["N", 0.6667, 0.8333, 0.5355], ["N", 0.5, 0.0, 0.5355], ["N", 0.6667, 0.3333, 0.5355], ["N", 0.8333, 0.6667, 0.5355], ["N", 0.8333, 0.1667, 0.5355], ["Ga", 0.0, 0.5, 0.4933], ["Ga", 0.1667, 0.8333, 0.4933], ["Ga", 0.0, 0.0, 0.4933], ["Ga", 0.1667, 0.3333, 0.4933], ["Ga", 0.3333, 0.6667, 0.4933], ["Ga", 0.3333, 0.1667, 0.4933], ["Ga", 0.5, 0.5, 0.4933], ["Ga", 0.6667, 0.8333, 0.4933], ["Ga", 0.5, 0.0, 0.4933], ["Ga", 0.6667, 0.3333, 0.4933], ["Ga", 0.8333, 0.6667, 0.4933], ["Ga", 0.8333, 0.1667, 0.4933], ["N", 0.1667, 0.6667, 0.4795], ["N", 0.3333, 1.0, 0.4795], ["N", 0.1667, 0.1667, 0.4795], ["N", 0.3333, 0.5, 0.4795], ["N", 0.5, 0.8333, 0.4795], ["N", 0.5, 0.3333, 0.4795], ["N", 0.6667, 0.6667, 0.4795], ["N", 0.8333, 1.0, 0.4795], ["N", 0.6667, 0.1667, 0.4795], ["N", 0.8333, 0.5, 0.4795], ["N", 0.0, 0.8333, 0.4795], ["N", 1.0, 0.3333, 0.4795], ["Ga", 0.1667, 0.6667, 0.4372], ["Ga", 0.3333, 1.0, 0.4372], ["Ga", 0.1667, 0.1667, 0.4372], ["Ga", 0.3333, 0.5, 0.4372], ["Ga", 0.5, 0.8333, 0.4372], ["Ga", 0.5, 0.3333, 0.4372], ["Ga", 0.6667, 0.6667, 0.4372], ["Ga", 0.8333, 1.0, 0.4372], ["Ga", 0.6667, 0.1667, 0.4372], ["Ga", 0.8333, 0.5, 0.4372], ["Ga", 0.0, 0.8333, 0.4372], ["Ga", 1.0, 0.3333, 0.4372], ["N", 0.0, 0.5, 0.4234], ["N", 0.1667, 0.8333, 0.4234], ["N", 0.0, 0.0, 0.4234], ["N", 0.1667, 0.3333, 0.4234], ["N", 0.3333, 0.6667, 0.4234], ["N", 0.3333, 0.1667, 0.4234], ["N", 0.5, 0.5, 0.4234], ["N", 0.6667, 0.8333, 0.4234], ["N", 0.5, 0.0, 0.4234], ["N", 0.6667, 0.3333, 0.4234], ["N", 0.8333, 0.6667, 0.4234], ["N", 0.8333, 0.1667, 0.4234], ["Ga", 0.0, 0.5, 0.3812], ["Ga", 0.1667, 0.8333, 0.3812], ["Ga", 0.0, 0.0, 0.3812], ["Ga", 0.1667, 0.3333, 0.3812], ["Ga", 0.3333, 0.6667, 0.3812], ["Ga", 0.3333, 0.1667, 0.3812], ["Ga", 0.5, 0.5, 0.3812], ["Ga", 0.6667, 0.8333, 0.3812], ["Ga", 0.5, 0.0, 0.3812], ["Ga", 0.6667, 0.3333, 0.3812], ["Ga", 0.8333, 0.6667, 0.3812], ["Ga", 0.8333, 0.1667, 0.3812], ["N", 0.1667, 0.6667, 0.3674], ["N", 0.3333, 1.0, 0.3674], ["N", 0.1667, 0.1667, 0.3674], ["N", 0.3333, 0.5, 0.3674], ["N", 0.5, 0.8333, 0.3674], ["N", 0.5, 0.3333, 0.3674], ["N", 0.6667, 0.6667, 0.3674], ["N", 0.8333, 1.0, 0.3674], ["N", 0.6667, 0.1667, 0.3674], ["N", 0.8333, 0.5, 0.3674], ["N", 0.0, 0.8333, 0.3674], ["N", 1.0, 0.3333, 0.3674], ["H", 0.3333, 1.0, 0.3454], ["H", 0.1667, 0.1667, 0.3454], ["H", 0.3333, 0.5, 0.3454], ["H", 0.5, 0.8333, 0.3454], ["H", 0.6667, 0.6667, 0.3454], ["H", 0.6667, 0.1667, 0.3454], ["H", 0.8333, 0.5, 0.3454], ["H", 0.0, 0.8333, 0.3454], ["H", 1.0, 0.3333, 0.3454], ["Ga", 0.9991, 0.4989, 0.9998], ["Ga", 0.1633, 0.831, 1.0], ["Ga", 0.9959, 0.9958, 0.001], ["Ga", 0.1636, 0.3343, 0.0006], ["Ga", 0.3324, 0.6674, 0.9998], ["Ga", 0.3335, 0.167, 0.0005], ["Ga", 0.4991, 0.4997, 0.0008], ["Ga", 0.6628, 0.8322, 0.0015], ["Ga", 0.4981, 0.9993, 0.9995], ["Ga", 0.6632, 0.3325, 0.0002], ["Ga", 0.83, 0.6668, 0.0012], ["Ga", 0.8356, 0.1689, 0.9995], ["N", 0.1635, 0.6659, 0.0138], ["N", 0.3293, 0.9987, 0.0135], ["N", 0.1645, 0.1658, 0.0133], ["N", 0.3326, 0.4992, 0.0138], ["N", 0.498, 0.8339, 0.0146], ["N", 0.4985, 0.3333, 0.0144], ["N", 0.6641, 0.665, 0.0148], ["N", 0.8317, 0.0002, 0.0136], ["N", 0.6668, 0.1675, 0.0133], ["N", 0.8315, 0.4993, 0.0133], ["N", 0.9983, 0.8312, 0.0145], ["N", 0.9993, 0.3345, 0.0146], ["Ga", 0.1662, 0.6665, 0.0558], ["Ga", 0.3329, 0.9996, 0.0557], ["Ga", 0.1666, 0.1669, 0.0558], ["Ga", 0.3333, 0.5002, 0.0559], ["Ga", 0.4995, 0.8335, 0.0561], ["Ga", 0.5001, 0.3335, 0.0562], ["Ga", 0.6663, 0.6663, 0.0565], ["Ga", 0.8331, 0.0004, 0.0559], ["Ga", 0.6667, 0.1666, 0.0555], ["Ga", 0.8333, 0.4997, 0.0557], ["Ga", 0.0002, 0.833, 0.0563], ["Ga", 0.9998, 0.3336, 0.0562], ["N", 0.0, 0.5, 0.0698], ["N", 0.1667, 0.8333, 0.0698], ["N", 0.0, 0.0, 0.0698], ["N", 0.1667, 0.3333, 0.0698], ["N", 0.3333, 0.6667, 0.0698], ["N", 0.3333, 0.1667, 0.0698], ["N", 0.5, 0.5, 0.0698], ["N", 0.6667, 0.8333, 0.0698], ["N", 0.5, 0.0, 0.0698], ["N", 0.6667, 0.3333, 0.0698], ["N", 0.8333, 0.6667, 0.0698], ["N", 0.8333, 0.1667, 0.0698], ["Ga", 0.0, 0.5, 0.1121], ["Ga", 0.1667, 0.8333, 0.1121], ["Ga", 0.0, 0.0, 0.1121], ["Ga", 0.1667, 0.3333, 0.1121], ["Ga", 0.3333, 0.6667, 0.1121], ["Ga", 0.3333, 0.1667, 0.1121], ["Ga", 0.5, 0.5, 0.1121], ["Ga", 0.6667, 0.8333, 0.1121], ["Ga", 0.5, 0.0, 0.1121], ["Ga", 0.6667, 0.3333, 0.1121], ["Ga", 0.8333, 0.6667, 0.1121], ["Ga", 0.8333, 0.1667, 0.1121], ["N", 0.1667, 0.6667, 0.1259], ["N", 0.3333, 1.0, 0.1259], ["N", 0.1667, 0.1667, 0.1259], ["N", 0.3333, 0.5, 0.1259], ["N", 0.5, 0.8333, 0.1259], ["N", 0.5, 0.3333, 0.1259], ["N", 0.6667, 0.6667, 0.1259], ["N", 0.8333, 1.0, 0.1259], ["N", 0.6667, 0.1667, 0.1259], ["N", 0.8333, 0.5, 0.1259], ["N", 0.0, 0.8333, 0.1259], ["N", 1.0, 0.3333, 0.1259], ["Ga", 0.1667, 0.6667, 0.1681], ["Ga", 0.3333, 1.0, 0.1681], ["Ga", 0.1667, 0.1667, 0.1681], ["Ga", 0.3333, 0.5, 0.1681], ["Ga", 0.5, 0.8333, 0.1681], ["Ga", 0.5, 0.3333, 0.1681], ["Ga", 0.6667, 0.6667, 0.1681], ["Ga", 0.8333, 1.0, 0.1681], ["Ga", 0.6667, 0.1667, 0.1681], ["Ga", 0.8333, 0.5, 0.1681], ["Ga", 0.0, 0.8333, 0.1681], ["Ga", 1.0, 0.3333, 0.1681], ["N", 0.0, 0.5, 0.1819], ["N", 0.1667, 0.8333, 0.1819], ["N", 0.0, 0.0, 0.1819], ["N", 0.1667, 0.3333, 0.1819], ["N", 0.3333, 0.6667, 0.1819], ["N", 0.3333, 0.1667, 0.1819], ["N", 0.5, 0.5, 0.1819], ["N", 0.6667, 0.8333, 0.1819], ["N", 0.5, 0.0, 0.1819], ["N", 0.6667, 0.3333, 0.1819], ["N", 0.8333, 0.6667, 0.1819], ["N", 0.8333, 0.1667, 0.1819], ["Ga", 0.0, 0.5, 0.2241], ["Ga", 0.1667, 0.8333, 0.2241], ["Ga", 0.0, 0.0, 0.2241], ["Ga", 0.1667, 0.3333, 0.2241], ["Ga", 0.3333, 0.6667, 0.2241], ["Ga", 0.3333, 0.1667, 0.2241], ["Ga", 0.5, 0.5, 0.2241], ["Ga", 0.6667, 0.8333, 0.2241], ["Ga", 0.5, 0.0, 0.2241], ["Ga", 0.6667, 0.3333, 0.2241], ["Ga", 0.8333, 0.6667, 0.2241], ["Ga", 0.8333, 0.1667, 0.2241], ["N", 0.1667, 0.6667, 0.2379], ["N", 0.3333, 1.0, 0.2379], ["N", 0.1667, 0.1667, 0.2379], ["N", 0.3333, 0.5, 0.2379], ["N", 0.5, 0.8333, 0.2379], ["N", 0.5, 0.3333, 0.2379], ["N", 0.6667, 0.6667, 0.2379], ["N", 0.8333, 1.0, 0.2379], ["N", 0.6667, 0.1667, 0.2379], ["N", 0.8333, 0.5, 0.2379], ["N", 0.0, 0.8333, 0.2379], ["N", 1.0, 0.3333, 0.2379], ["H", 0.3333, 1.0, 0.2599], ["H", 0.1667, 0.1667, 0.2599], ["H", 0.3333, 0.5, 0.2599], ["H", 0.5, 0.8333, 0.2599], ["H", 0.6667, 0.6667, 0.2599], ["H", 0.6667, 0.1667, 0.2599], ["H", 0.8333, 0.5, 0.2599], ["H", 0.0, 0.8333, 0.2599], ["H", 1.0, 0.3333, 0.2599], ["O", 0.3048, 0.7143, 0.749], ["Ta", 0.5474, 0.4295, 0.7281], ["O", 0.4647, 0.7356, 0.8593], ["O", 0.3731, 0.823, 0.9008], ["Mg", 0.1955, 0.6598, 0.6653], ["Mg", 0.8889, 0.5993, 0.7306], ["Ta", 0.0517, 0.1936, 0.7783], ["O", 0.9422, 0.6642, 0.9119], ["Mg", 0.9839, 0.8053, 0.6641], ["O", 0.609, 0.8186, 0.7544], ["O", 0.1524, 0.3005, 0.6437], ["Mg", 0.8357, 0.0106, 0.6639], ["O", 0.136, 0.9846, 0.6896], ["Ta", 0.7984, 0.6199, 0.879], ["O", 0.1524, 0.807, 0.6452], ["O", 0.3439, 0.1963, 0.9605], ["Ta", 0.6976, 0.5093, 0.6686], ["Mg", 0.6871, 0.2646, 0.8826], ["Mg", 0.5139, 0.8796, 0.6669], ["Ta", 0.6425, 0.6787, 0.9347], ["O", 0.8902, 0.084, 0.8009], ["O", 0.8311, 0.6728, 0.9609], ["O", 0.6479, 0.3348, 0.9598], ["O", 0.0104, 0.0672, 0.8641], ["O", 0.706, 0.5459, 0.747], ["O", 0.5238, 0.7698, 0.701], ["O", 0.3784, 0.0091, 0.7482], ["O", 0.4921, 0.0018, 0.9608], ["Ta", 0.695, 0.9257, 0.7204], ["Mg", 0.4475, 0.6648, 0.7374], ["O", 0.0611, 0.302, 0.7461], ["O", 0.9238, 0.5821, 0.8101], ["O", 0.6906, 0.3563, 0.6451], ["O", 0.9541, 0.7528, 0.8553], ["O", 0.4848, 0.2814, 0.7588], ["O", 0.3244, 0.6655, 0.9613], ["O", 0.6146, 0.3496, 0.6989], ["Mg", 0.8245, 0.4974, 0.9396], ["O", 0.7623, 0.4511, 0.866], ["O", 0.813, 0.8087, 0.9132], ["O", 0.2146, 0.2995, 0.7995], ["O", 0.0113, 0.3742, 0.8016], ["Ta", 0.0039, 0.829, 0.9372], ["O", 0.4092, 0.1544, 0.8095], ["Mg", 0.3031, 0.9785, 0.6637], ["O", 0.6662, 0.0131, 0.9126], ["Ta", 0.5482, 0.6625, 0.8301], ["Mg", 0.2188, 0.3754, 0.7193], ["Mg", 0.3853, 0.0804, 0.8491], ["O", 0.6807, 0.0331, 0.689], ["O", 0.8485, 0.1885, 0.9601], ["O", 0.8352, 0.322, 0.9134], ["O", 0.0154, 0.1794, 0.6877], ["O", 0.6916, 0.817, 0.8119], ["Ta", 0.1026, 0.7224, 0.8314], ["O", 0.076, 0.062, 0.7596], ["O", 0.1567, 0.605, 0.8474], ["O", 0.3817, 0.6281, 0.8078], ["Ta", 0.9959, 0.3451, 0.9338], ["Ta", 0.488, 0.3253, 0.934], ["O", 0.8217, 0.6634, 0.6417], ["O", 0.2221, 0.8954, 0.8498], ["O", 0.2993, 0.8373, 0.6938], ["O", 0.3694, 0.6906, 0.6469], ["Mg", 0.2823, 0.6266, 0.8823], ["O", 0.7648, 0.0872, 0.7459], ["O", 0.0403, 0.4945, 0.6429], ["Mg", 0.3706, 0.7793, 0.7904], ["Ta", 0.5055, 0.1336, 0.7799], ["Mg", 0.2023, 0.4643, 0.8213], ["Mg", 0.3463, 0.832, 0.9421], ["O", 0.5429, 0.5091, 0.644], ["O", 0.5238, 0.9782, 0.7917], ["O", 0.1556, 0.4819, 0.9134], ["O", 0.9789, 0.477, 0.9599], ["O", 0.402, 0.4736, 0.7394], ["O", 0.2207, 0.394, 0.8597], ["Ta", 0.1778, 0.2377, 0.8803], ["Mg", 0.6619, 0.1432, 0.9415], ["O", 0.6586, 0.5116, 0.9165], ["O", 0.8441, 0.9058, 0.7081], ["O", 0.0079, 0.9807, 0.9615], ["O", 0.9908, 0.989, 0.6456], ["O", 0.1524, 0.3338, 0.9605], ["Ta", 0.5511, 0.9226, 0.8804], ["Mg", 0.3176, 0.5104, 0.9398], ["O", 0.6562, 0.803, 0.9628], ["O", 0.5235, 0.4943, 0.817], ["O", 0.5528, 0.0793, 0.8627], ["O", 0.8664, 0.3227, 0.6916], ["Mg", 0.0251, 0.9432, 0.7262], ["O", 0.8482, 0.1853, 0.6438], ["Ta", 0.882, 0.4219, 0.7903], ["O", 0.2961, 0.2773, 0.6971], ["Mg", 0.851, 0.9704, 0.8355], ["O", 0.0254, 0.1918, 0.9126], ["O", 0.7247, 0.9486, 0.8652], ["O", 0.5959, 0.5666, 0.6954], ["Mg", 0.4048, 0.3333, 0.7951], ["O", 0.4875, 0.644, 0.9149], ["O", 0.6964, 0.2663, 0.7908], ["Mg", 0.1016, 0.9493, 0.8698], ["Ta", 0.255, 0.8354, 0.7327], ["O", 0.6631, 0.6513, 0.863], ["O", 0.1489, 0.8215, 0.9587], ["O", 0.9107, 0.453, 0.7511], ["Mg", 0.8851, 0.2773, 0.7307], ["O", 0.5034, 0.4987, 0.9597], ["O", 0.163, 0.4812, 0.6916], ["O", 0.6622, 0.8438, 0.6464], ["O", 0.2786, 0.1601, 0.8655], ["Mg", 0.6872, 0.1984, 0.668], ["Mg", 0.6988, 0.9653, 0.7839], ["Mg", 0.5221, 0.6511, 0.6665], ["O", 0.1101, 0.974, 0.9117], ["Mg", 0.1541, 0.1613, 0.9427], ["O", 0.0656, 0.7845, 0.7357], ["Mg", 0.8476, 0.0072, 0.8996], ["Ta", 0.1708, 0.1585, 0.6704], ["O", 0.3171, 0.3135, 0.9143], ["Ta", 0.0151, 0.3446, 0.6685], ["O", 0.5327, 0.2235, 0.91], ["O", 0.1965, 0.7771, 0.7971], ["O", 0.2982, 0.1408, 0.644], ["O", 0.494, 0.0264, 0.6471], ["O", 0.8706, 0.6188, 0.6899]]}, "definitions": "The barrier for holes is the channel's valence edge less the insulator's, and that for electrons is the insulator's conduction edge less the channel's. By our own rule, the glass's valence edge passes over one filled level for every 20 anions, which in oxides usually puts it 0.2 to 0.7 eV under the highest, and with nitrogen can put it further. Its conduction edge passes over up to as many empty levels that are spread over fewer than ten atoms.", "run_times": ["r²SCAN and HSE06 on the channel's crystal (4 atoms): 11 s on 16 vCPUs (Intel Xeon).", "melt, quench and vibrations of the glass with PET-MAD, 6 runs (117 atoms): 2,294 to 2,632 s each on 4 vCPUs (AMD EPYC).", "r²SCAN relaxation of the glass in the DFT code, 6 runs (117 atoms): 145 to 915 s each on 16 vCPUs (AMD EPYC, Intel Xeon).", "levels of the glass in the DFT code, once with HSE06 and twice with dielectric-dependent PBE0, 6 runs (117 atoms): 263 to 670 s each on 16 vCPUs (AMD EPYC, Intel Xeon).", "melt and quench of the insulator on the channel with PET-MAD, 10 runs (294 atoms): 1,460 to 2,778 s each on 16 vCPUs (AMD EPYC).", "r²SCAN relaxation of the stack in the DFT code, 10 runs (384 atoms): 321 to 833 s each on 16 vCPUs (AMD EPYC, Intel Xeon)."]}